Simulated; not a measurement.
{"step": "CH3OH* → CH3O* + H*", "covered_by": "hfac*, 2 in the cell, or 1.3 a nm²", "abbreviations": {"hfac": "hexafluoroacetylacetonate, C5HO2F6"}, "face": "Rh(111)", "about": "Part of a network of reactions for the thermal atomic layer deposition of Rh on itself. The slab was cut from the crystal at rev-vdW-DF2's lattice (a = 3.811 Å), and is 6.6 Å thick, with its lowest 50% of atoms held. In rev-vdW-DF2's tests of this slab with Cl, CO and an adatom, a finer k-mesh than the energies' moved an energy of adsorption by up to 0.01 eV (0.6%), a wider cell (where the site was the same) by 0.04 eV (2.1%), and more held layers by 0.06 eV (3.0%), where the percentages are of those energies' mean size. The clean slab has no moment in rev-vdW-DF2, but r²SCAN+rVV10 has a magnetic state that is 3 meV an atom lower, which isn't used.", "method": "Plane-wave PAW DFT in our DFT code. rev-vdW-DF2 made the structures and vibrations, from starts that learned potentials proposed, and r²SCAN+rVV10, optB88-vdW and RPBE are single points on those structures. optB88-vdW is close kin to rev-vdW-DF2, so their agreement shows little. RPBE has no dispersion, so it binds large fragments too weakly, to the slab and to each other. A star marks what is adsorbed. Energies are electronic, with no zero-point energy unless they say so. PET-MAD ran with D3 dispersion. The slab is Rh100, with its lowest 50 atoms held, in a cell of 1.57 nm² by 25 Å, with a dipole correction. Its k-mesh is 2×2 shifted for structures and 3×3 for energies, which are extrapolated from a Gaussian smearing of 0.2 eV. Each energy had a search for lower electronic states. rev-vdW-DF2's also tested for a magnet, and the other methods have spin only where it found one. In a bond or a structure the slab's atoms are marked (s) and the layer's (l), and z is from the slab's highest atom under the layer alone. Atoms count as bonded within 1.22 times the sum of their covalent radii plus 0.1 Å, and hollows of different stacking aren't told apart. Wavenumbers are with the slab held still, so by the reduced mass the stretch of a bond to one of its atoms is too low, by up to about half where that atom is much the lighter. The layer is held still too, so the stretch of a heavy atom's bond to one of its light atoms can be several times too low. The layer's copies are spectators, and whatever the equation names is added to them. Every structure has that same count, which stay whole on the slab but are arranged anew, and its energy is taken against the layer alone, as its own search arranged it, which needn't be the lowest way. What is added can squeeze the spectators into the rest of a small cell, which can cost more than on a wide face at this coverage. Only a metal atom that is added, bare or in a complex, may bond to spectators, and not if one of its ligands is their like. Any other bond to one counts as another species, and so as another step. Whether such a layer would form, or last at a process's temperature, isn't tested here. Each reactant and product is at its lowest found, in a cell of its own with the whole layer.", "the_layer_alone_in_rev-vdW-DF2": {"copies_by_their_bonds": {"C to 1 Rh (×3); O to 1 Rh; O to 2 Rh": 2}}, "search": "The learned potential PET-MAD began 18 scans and 40 guesses with the bonds half made, tried tops in 64 further arrangements of the spectators, and refined the lowest. DFT tried 3 of its lowest paths, and a lower one may exist. Moves between sites, of the spectators too, are taken to be faster than the step.", "known_errors": ["Against 15 barriers of small molecules on Ru, Rh, Ir and NiAl, derived from measurements (three are those of functionals that match molecular beams, one of them RPBE), the mean absolute error was 0.41 eV (46% of the mean size) in rev-vdW-DF2, 0.50 (55%) in r²SCAN+rVV10, 0.35 (39%) in optB88-vdW and 0.16 (18%) in RPBE. On average rev-vdW-DF2 put the 7 from the gas 0.56 eV (77%) too low, the 5 splittings on the surface 0.29 eV (31%) too low and the 3 recombinations 0.28 eV (22%) too high. In rev-vdW-DF2, 29 differences between them of over 0.2 eV (0.87 on average) were 58% off, and 86% had the right sign. So rev-vdW-DF2 missed our pass mark (0.2 eV and 25%, with differences under 50% off and 85% right in sign). RPBE met it. Trends between faces are barely tested. No measured case had a halogen, a precursor or a large ligand, or was on Mo or a silicide.", "That check is of clean faces. Among spectators only two values were checked, water's binding among O on Ru and CO's barrier to burning among O on Rh (with 0.44 of a layer, against the measured 0.5), and the mean absolute error was 0.18 eV (20% of the mean size) in rev-vdW-DF2, 0.33 (37%) in r²SCAN+rVV10, 0.18 (21%) in optB88-vdW and 0.27 (30%) in RPBE. These are too few for a pass.", "A lower arrangement may exist. A fragment that is no step's reactant has seldom had such a start.", "Of 161 random states and tops on covered faces, a search twice as long from another seed found one lower by over 0.1 eV for 29 (18%), by 1.12 eV at most, and only a higher one for 25. It found one for 1 of the 2 that had none.", "In 14 random cases with no spin in the narrower cells, VASP's r²SCAN+rVV10 gave the saddles' heights over their two ends within 0.008 eV of this program's on average (1.0% of their mean size), and 0.04 eV at worst."], "outcome": "The top is a saddle that was converged on DFT's forces, with a negative curvature along its mode. DFT relaxations from its two sides gave the structures before and after it. Those could stop at 0.05 eV/Å, so either may be a shelf and no true minimum.", "top_above_the_reactants_eV": {"covered": {"rev-vdW-DF2": 1.28, "r²SCAN+rVV10": 1.35, "optB88-vdW": 1.33, "RPBE": 1.34, "range": "0.07 eV, 5% of their mean size (0.07 eV without RPBE)"}, "clean": {"rev-vdW-DF2": 0.81, "r²SCAN+rVV10": 0.86, "optB88-vdW": 0.85, "RPBE": 0.93}}, "top_above_the_free_molecule_eV": {"covered": {"rev-vdW-DF2": 0.12, "r²SCAN+rVV10": 0.01, "optB88-vdW": 0.1, "RPBE": 0.99, "range": "0.98 eV, 321% of their mean size (0.11 eV without RPBE)", "signs": "too near zero to tell"}, "clean": {"rev-vdW-DF2": 0.15, "r²SCAN+rVV10": 0.03, "optB88-vdW": 0.15, "RPBE": 0.91}}, "top_above_the_products_eV": {"covered": {"rev-vdW-DF2": 1.13, "r²SCAN+rVV10": 1.26, "optB88-vdW": 1.13, "RPBE": 1.07, "range": "0.19 eV, 17% of their mean size (0.13 eV without RPBE)"}, "clean": {"rev-vdW-DF2": 1.01, "r²SCAN+rVV10": 1.15, "optB88-vdW": 1.0, "RPBE": 0.89}}, "reaction_energy_eV": {"covered": {"rev-vdW-DF2": 0.15, "r²SCAN+rVV10": 0.09, "optB88-vdW": 0.2, "RPBE": 0.26, "range": "0.17 eV, 97% of their mean size (0.11 eV without RPBE)", "signs": "agree"}, "clean": {"rev-vdW-DF2": -0.2, "r²SCAN+rVV10": -0.3, "optB88-vdW": -0.15, "RPBE": 0.04}}, "rise_of_the_top_from_the_clean_face_eV": {"rev-vdW-DF2": -0.04, "r²SCAN+rVV10": -0.02, "optB88-vdW": -0.05, "RPBE": 0.08, "range": "0.13 eV, of values near zero (0.03 eV without RPBE)", "signs": "differ, but only by RPBE's"}, "rates": {"about": "By transition-state theory, at kT/h over the highest in free energy of the top and the two sides, with no tunnelling, diffusion or count of equivalent paths. Where two fragments meet, a constant is per site, and is to be multiplied by both coverages. The adsorbate's atoms vibrate harmonically on a rigid slab, with imaginary modes and those under 50 cm⁻¹ raised to that, which understates the entropy of what is loosely bound. They leave out the layer's own vibrations and the entropy of its arrangements.", "°C": [200, 300, 400], "forward": {"rev-vdW-DF2_zero_point_change_to_the_top_eV": -0.26, "rev-vdW-DF2_prefactor_over_the_top_at_300_°C_per_s": "1.6e+13", "log10_rate_constant_per_s": {"rev-vdW-DF2": [2.3, 4.3, 5.7], "r²SCAN+rVV10": [1.5, 3.7, 5.2], "optB88-vdW": [1.8, 3.8, 5.3], "RPBE": [1.6, 3.7, 5.2], "range": [0.8, 0.6, 0.5], "range_without_RPBE": [0.8, 0.6, 0.5]}}, "backward": {"rev-vdW-DF2_zero_point_change_to_the_top_eV": -0.11, "rev-vdW-DF2_prefactor_over_the_top_at_300_°C_per_s": "2.3e+13", "log10_rate_constant_per_s": {"rev-vdW-DF2": [2.4, 4.4, 5.8], "r²SCAN+rVV10": [1.0, 3.2, 4.8], "optB88-vdW": [2.4, 4.3, 5.7], "RPBE": [3.0, 4.9, 6.2], "range": [2.0, 1.7, 1.4], "range_without_RPBE": [1.4, 1.2, 1.0]}}, "from_the_gas": {"about": "Of an ideal gas that is trapped at every collision, and then either leaves or takes this step, on 15 sites a nm². It assumes a free way to where the path begins, which may be a ready hole in the layer, so the real chance may be orders of magnitude lower.", "collisions_per_site_and_s_at_10_Pa": [14000.0, 13000.0, 12000.0], "log10_chance_per_collision_if_the_way_in_is_free": {"rev-vdW-DF2": [-3.1, -3.1, -3.0], "r²SCAN+rVV10": [-1.9, -2.1, -2.2], "optB88-vdW": [-2.9, -2.9, -2.9], "RPBE": [-12.4, -10.7, -9.6], "range": [10.5, 8.6, 7.4], "range_without_RPBE": [1.2, 1.0, 0.8]}}}, "in_rev-vdW-DF2": {"apart": {"CH3OH*": "O to 1 Rh", "CH3O*": "O to 3 Rh", "H*": "H to 3 Rh"}, "along_the_path": {"before": {"eV_against_the_top_on_the_structures_mesh": -0.96, "parting_O5–H6_Å": 0.98, "bonded": "O to 1 Rh"}, "top": {"eV_against_the_top_on_the_structures_mesh": 0.0, "parting_O5–H6_Å": 1.54, "bonded": "O to 1 Rh; H to 1 Rh"}, "after": {"eV_against_the_top_on_the_structures_mesh": -0.54, "parting_O5–H6_Å": 3.29, "bonded": "O to 1 Rh; H to 3 Rh"}}, "at_the_top": {"bonds_to_the_slab_Å": {"O5–Rh(s)": [2.05], "H6–Rh(s)": [1.74]}, "own_bonds_Å": {"C1–H2": 1.1, "C1–H3": 1.1, "C1–H4": 1.12, "C1–O5": 1.41}, "bader_charge_e": -0.21, "bader_charges_e": {"C1": 0.49, "H2": 0.05, "H3": 0.03, "H4": -0.01, "O5": -0.89, "H6": 0.13}, "work_function_eV": {"the_layer_alone": 5.93, "with_it": 5.8}, "wavenumbers_cm-1": "791i 63 78 199 214 261 390 553 910 999 1084 1103 1373 1377 1404 2679 2914 2969", "to_the_nearest_spectators_Å": ["H6–F(l) 2.64", "O5–F(l) 2.87"], "structure_Å": "C1 0.00 0.00 2.57; H2 -0.45 0.27 3.55; H3 0.96 -0.52 2.73; H4 -0.71 -0.71 2.07; O5 0.19 1.19 1.83; H6 -1.06 1.60 1.02; Rh(s) 0.60 1.00 -0.17; Rh(s) -2.12 1.02 -0.22; F(l) -3.01 1.80 2.80; F(l) 1.68 3.53 2.54"}}, "notes": ["Some of the clean face's values are from a cell of another width."], "doubts": ["The barrier to getting through the layer from the gas has no estimate here, and may be what limits this step."], "run_times": ["a search for a fragment's layers with the learned potential PET-MAD (184 atoms): 4,902 s on 16 vCPUs (AMD EPYC).", "anneals by molecular dynamics, and relaxations with a learned potential, and not DFT (128 atoms): 99 s on one shared H100.", "relaxations with a learned potential, and not DFT (128 atoms): 2 s on one shared H100.", "rev-vdW-DF2 relaxation of a slab in our DFT code, 4 runs (128 atoms): 282 to 428 s each on 16 vCPUs (AMD EPYC).", "rev-vdW-DF2 single point on a slab in our DFT code, with a search for lower electronic states, 4 runs (128 to 134 atoms): 104 to 2,424 s each on 16 vCPUs (AMD EPYC, Intel Xeon).", "a search for a fragment's poses with the learned potential PET-MAD (106 atoms): 303 s on 16 vCPUs (AMD EPYC).", "a search for a step's saddles with the learned potential PET-MAD, 2 runs (106 to 134 atoms): 1,226 to 3,065 s each on 16 vCPUs (AMD EPYC, Intel Xeon).", "a search for a fragment's poses among spectators with the learned potential PET-MAD (134 atoms): 892 s on 16 vCPUs (Intel Xeon).", "rev-vdW-DF2 search for a saddle and its ends in our DFT code, with the learned potential PET-MAD choosing the steps (134 atoms): 2,484 s on 16 vCPUs (Intel Xeon).", "r²SCAN+rVV10 single point on a slab in our DFT code, with a search for lower electronic states, 2 runs (128 to 134 atoms): 762 s each on 16 vCPUs (Intel Xeon).", "optB88-vdW single point on a slab in our DFT code, with a search for lower electronic states, 2 runs (128 to 134 atoms): 423 to 548 s each on 16 vCPUs (Intel Xeon).", "RPBE single point on a slab in our DFT code, with a search for lower electronic states, 2 runs (128 to 134 atoms): 91 to 217 s each on 16 vCPUs (AMD EPYC, Intel Xeon).", "rev-vdW-DF2 force constants of an adsorbate by finite differences in our DFT code (134 atoms): 1,639 s on 16 vCPUs (AMD EPYC)."]}